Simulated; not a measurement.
{"formula": "La2Y3In", "space_group": "Cmmm", "property": "relaxed structure and formation energy", "method": {"name": "r²SCAN", "program": "dft", "known_error": "On alloys and other crystals with few anions or none in our tests, it missed measured formation enthalpies by 0.05 eV per atom and volumes by 1.5% on average. Its competing phases and elements may have used any of our builds. Put on one zero, their energies agreed within 0.13 meV per atom in nine of ten, but about one magnetic run in fifty ended in another state."}, "notes": ["A learned potential took the relaxation's first steps, and DFT finished it. No distortion of lower symmetry was looked for, except any that an order of spins or orbitals brings, so the crystal may be unstable against one.", "The hull is built from a list of measured and predicted phases of these elements, in the same method. Most of those were relaxed by a learned potential and then loosely by DFT, which in a few left the potential's cell as it was.", "In our tests the cohesive energies of 22 transition metals missed by 0.4 eV per atom on average, and a compound carries its elements' errors in proportion.", "The states at the Fermi level are averaged over about 0.1 eV.", "A label such as Y1 counts that element's sites, in the structure's order.", "The formation energy is relative to double hcp La, hcp Y (ferromagnetic in r²SCAN, unlike the real metal; the moments lower that metal by about 40 meV per Y atom) and tetragonal In.", "Our list of phases has no other structure of this formula, so none was compared."], "values": {"formation_energy_eV_per_atom": -0.178, "energy_above_hull_meV_per_atom": 78, "cohesive_energy_eV_per_atom": 3.95, "band_gap_eV": 0.0, "states_at_fermi_level_per_eV_per_atom": 1.03, "unenhanced_sommerfeld_coefficient_mJ_per_K2_per_mol_of_atoms": 2.44, "density_g_per_cm3": 5.57, "volume_Å3_per_atom": 32.78, "magnetic_order": "none", "dimensions_of_bonding": 3, "is_polar": false, "nearest_neighbours_Å": {"Y–In": 3.19, "La–Y": 3.48}, "neighbours": {"La": "8 Y (4 at 3.48, 2 at 3.79 and 2 at 3.90 Å) and 4 La (2 at 3.63 and 2 at 3.94 Å)", "Y1": "4 In at 3.38 Å, 6 Y (4 at 3.72 and 2 at 3.94 Å) and 4 La at 3.90 Å", "Y2": "2 In at 3.19 Å, 6 La (4 at 3.48 and 2 at 3.79 Å) and 4 Y (2 at 3.72 and 2 at 3.94 Å) [distorted anticuboctahedron]", "In": "8 Y (4 at 3.19 and 4 at 3.38 Å) [cube]"}, "shortest_distances_of_other_pairs_Å": {"In–In": 3.94}, "lowest_mixture_of_other_formulas": [{"formula": "La3In", "space_group": "P6_3/mmc", "share_of_atoms": 0.444, "formation_energy_eV_per_atom": -0.392, "structure_is_by_analogy": true}, {"formula": "Y", "share_of_atoms": 0.389}, {"formula": "Y2In", "space_group": "P6_3/mmc", "share_of_atoms": 0.167, "formation_energy_eV_per_atom": -0.495, "structure_is_from": "the Materials Project"}], "energy_above_that_mixture_meV_per_atom": 78}, "structure": {"cell": {"a": 5.486, "b": 18.215, "c": 3.937}, "sites": [["La", "4i", 0, 0.3153, 0], ["Y", "2c", 0.5, 0, 0.5], ["Y", "4j", 0, 0.1376, 0.5], ["In", "2a", 0, 0, 0]], "relaxed_in": "r²SCAN", "before_relaxation": {"source": "a calculated one from the Alexandria database", "space_group": "Cmmm", "cell": {"a": 5.556, "b": 18.028, "c": 3.881}, "sites": [["La", "4i", 0, 0.3176, 0], ["Y", "2c", 0.5, 0, 0.5], ["Y", "4j", 0, 0.1405, 0.5], ["In", "2a", 0, 0, 0]]}}, "notes_on_the_results": {"notes": ["The La₃In in the mixture lies 6 meV per atom below a measured form, which is in space group Pm-3m (COD 1538828).", "No lower state came from starting with parallel or opposed spins. The first, coarse run had moments, which died in the relaxation."]}, "run_times": {"relaxation_and_ground_state": ["The learned potential PET-MAD, first guess at the structure, which DFT may not use (6 atoms): 13 s on 4 vCPUs (AMD EPYC).", "r²SCAN single point, 9 runs (6 atoms): from 9 s (240 k-points, light settings) to 32 s (240 k-points, spin-polarised, light settings) on 4 vCPUs (AMD EPYC), summing to 2.9 min.", "r²SCAN single point, 2 runs (12 atoms, spin-polarised, light settings): 26 s (144 k-points) and 35 s (120 k-points) on 16 vCPUs (AMD EPYC).", "r²SCAN relaxation, 2 runs (6 atoms, 192 k-points, spin-polarised): 14 s (4 steps) and 15 s (5 steps) on 16 vCPUs (AMD EPYC).", "r²SCAN single point with band energies (6 atoms, 240 k-points, bands at 214 k-points): 9 s on 16 vCPUs (AMD EPYC).", "Together these used 39 vCPU-minutes."]}}